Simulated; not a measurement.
{"formula": "HfPt6Zn", "space_group": "P4/mmm", "property": "optical response and colour of a metal", "method": {"name": "r²SCAN", "program": "dft", "known_error": "In our tests on 21 metals, its reflectance near 633 nm missed the measured one by 4 percentage points in the median, but by 19 to 28 in copper, TiN and AuAl₂, and in an earlier test by 38 in VN."}, "notes": ["The spectrum is that of independent particles, without local fields or spin–orbit coupling. The free electrons' damping isn't calculated, but taken as 0.1 eV. The transitions between bands are smeared by 0.1 eV, and their lifetimes, which would smooth peaks and dips, are left out.", "A reflectance is a flat surface's at normal incidence, and the colour is that of its mirror reflection in daylight. They and ε are means over polarisations. The film is free-standing and has that mean ε, and the sunlight is AM1.5G. The sphere is far smaller than the wavelength, and a value for a range is a mean over photon energy. The dip is the lowest clear local minimum from 390 to 750 nm, and its place is only rough.", "The lowest plasmon is taken as the first energy at which ε₁ rises through zero with an ε₂ under 2, or under 5 if that zero is sharp. The strongest peak of energy loss can lie far higher. Over 8 eV ε₁ often grazes zero, so the plasmon can be many eV wide, and another zero could have counted. Its energy hasn't been tested against measurement."], "structure": {"cell": {"a": 3.971, "c": 7.824}, "sites": [["Hf", "1a", 0, 0, 0], ["Pt", "1c", 0.5, 0.5, 0], ["Pt", "1d", 0.5, 0.5, 0.5], ["Pt", "4i", 0, 0.5, 0.2542], ["Zn", "1b", 0, 0, 0.5]], "relaxed_in": "r²SCAN", "starting_structure": "a calculated one from the Alexandria database"}, "values": {"unscreened_plasma_energy_of_free_electrons_eV": 4.53, "least_unscreened_plasma_energy_over_polarisations_eV": 4.26, "polarisation_of_plasmon_and_onset": "none, as they are those of the mean ε", "lowest_plasmon_eV": 21.77, "interband_onset_eV": null, "reflectance_percent": {"450 nm": 61, "550 nm": 59, "633 nm": 55, "650 nm": 54}, "permittivity_at_633_nm": {"ε1": 13, "ε2": 28}, "dip_in_reflectance": {"wavelength_nm": 700, "reflectance_percent": 52}, "interband_ε2": {"0.5 eV": 17, "0.75 eV": 29, "1 eV": 33, "1.25 eV": 38, "1.5 eV": 28, "2 eV": 29, "3 eV": 22, "5 eV": 10}, "colour_CIELAB": {"L*": 81, "a*": 0, "b*": -3, "C*": 3}, "sunlight_absorbed_by_an_opaque_piece_percent": 41, "daylight_through_a_10_nm_film_percent": 14, "width_of_hyperbolic_range_eV": 0.0, "absorption_of_a_small_sphere_in_water_um2_per_um3": {"400 to 700 nm": 8.7, "700 to 1350 nm": 4.1}, "mean_interband_ε2_from_800_to_2500_nm": 31}, "ground_state": {"method": "r²SCAN", "program": "dft", "energy_above_hull_meV_per_atom": 0, "magnetic_order": "none"}, "notes_on_the_results": {"notes": ["The free electrons' plasma energy is 4.53 eV (4.7 across c and 4.3 along c). The mean ε₁ first rises through zero at 0.68 eV, but with an ε₂ of 33 that is too damped to count as a plasmon. The lowest zero that is sharp, or has little loss, is the plasmon at 21.77 eV.", "Up to 8 eV, the mean ε₂ of the transitions between bands has local peaks of 38 at 1.2 eV and 32 at 2.2 eV. It is already over 1 at 0.3 eV, the lowest energy that is looked at, so no onset is given. A clear window, in which it stays under 1 just above the plasmon, is looked for only where the plasmon lies under 5 eV.", "The absorption of a small sphere of it in water has no strong, clear peak between 0.5 and 5 eV, but rises to 53 μm² per μm³ by 5 eV. The sphere's plasmon needs ε₁ near −3.5 and a small ε₂.", "From 1.32 eV to 1.60 eV, ε₁ is negative for one polarisation and positive for another, and that is the widest of several such stretches. But to count as hyperbolic it has to be larger in size than ε₂ in both, and no such range is 0.05 eV wide. Within that stretch it comes nearest at 1.44 eV, where ε is 7.4 + 29i across c and −3.4 + 35i along c."]}, "run_times": {"this_property": ["r²SCAN single point with independent-particle optics (8 atoms, 486 k-points, 147 bands, k·p interpolation between the k-points): 82 s on 4 vCPUs (AMD EPYC)."]}}